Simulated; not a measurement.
{"formula": "Cu2GaTe2Se", "space_group": "Cc", "property": "band gap", "method": {"name": "HSE06, without phonons or spin–orbit coupling, but for the values that name the coupling", "program": "dft", "known_error": "In our tests HSE06 closed several narrow gaps, of up to 0.3 eV, and an optical one of 0.75 eV. A zero can also be false where the real crystal has a lower symmetry."}, "notes": ["The calculation keeps the crystal's symmetry, so it could miss a gap that needs orbitals or charges to order, or atoms to pair."], "structure": {"cell": {"a": 7.142, "b": 12.359, "c": 7.008, "beta": 109.81}, "sites": [["Cu", "4a", 0, 0.0836, 0], ["Cu", "4a", 0.02, 0.261, 0.499], ["Ga", "4a", 0.0145, 0.4209, 0.0066], ["Te", "4a", 0.1268, 0.085, 0.3821], ["Te", "4a", 0.1428, 0.2462, 0.8811], ["Se", "4a", 0.1427, 0.4184, 0.3823]], "relaxed_in": "r²SCAN+rVV10", "starting_structure": "a calculated one from the Open Quantum Materials Database"}, "values": {"band_gap_eV": 0.0, "band_gap_with_spin_orbit_eV": 0.0}, "ground_state": {"method": "r²SCAN+rVV10", "program": "dft", "energy_above_hull_meV_per_atom": 15, "band_gap_eV": 0.0, "band_gap_with_spin_orbit_eV": 0.0, "magnetic_order": "none"}, "notes_on_the_results": {"notes": ["When HSE06 is made self-consistent with spin–orbit coupling, there is still no gap."]}, "run_times": {"this_property": ["HSE06 single point with band energies (12 atoms, 4×4×4 k-mesh, bands at 6 k-points): 75 s on 16 vCPUs (AMD EPYC).", "HSE06 single point (12 atoms, 4×4×4 k-mesh): 54 s on 16 vCPUs (AMD EPYC).", "r²SCAN+SOC single point with band energies (12 atoms, 96 k-points, with a search for the band edges over many further k-points): 49 s on 16 vCPUs (AMD EPYC).", "HSE06+SOC single point with band energies (12 atoms, 4×4×4 k-mesh, bands at 1 k-point): 4.5 min on 32 vCPUs (AMD EPYC).", "r²SCAN single point (12 atoms, 36 k-points): 13 s on 4 vCPUs (AMD EPYC).", "r²SCAN single point (12 atoms, 288 k-points): 26 s on 16 vCPUs (AMD EPYC).", "r²SCAN single point with band energies (12 atoms, 180 k-points, bands at 260 k-points): 50 s on 16 vCPUs (AMD EPYC).", "Together these used 3.5 vCPU-hours."]}}